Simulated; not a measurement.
{"formula": "Ag5AuF4", "space_group": "Cm", "property": "band gap", "method": {"name": "HSE06, without phonons or spin–orbit coupling, but for the values that name the coupling", "program": "dft", "known_error": "In our tests on 80 compounds of Cu or Ag, HSE06 missed the measured gap by 0.35 eV on average, and was usually too narrow."}, "notes": ["The change that spin–orbit coupling makes to the gap is from HSE06 made self-consistent with it.", "Coordinates of k are in the reciprocal axes of the conventional cell."], "values": {"band_gap_eV": 2.03, "gap_type": "indirect", "valence_top_at": "zone-boundary point k = (0.5, 0.5, 0)", "conduction_bottom_at": "zone-boundary point k = (0.5, 0.5, −0.5)", "least_direct_gap_eV": 2.11, "least_direct_gap_at": "zone-boundary point k = (0.5, 0.5, −0.5)", "band_gap_with_spin_orbit_eV": 1.91, "least_direct_gap_with_spin_orbit_eV": 2.0}, "structure": {"cell": {"a": 6.188, "b": 10.458, "c": 5.45, "beta": 113.61}, "sites": [["Ag", "2a", 0, 0, 0], ["Ag", "4b", 0.0274, 0.1349, 0.4536], ["Ag", "4b", 0.1131, 0.3658, 0.9967], ["Au", "2a", 0.6495, 0, 0.4417], ["F", "4b", 0.2151, 0.1606, 0.9241], ["F", "4b", 0.4183, 0.1554, 0.5295]], "relaxed_in": "r²SCAN", "starting_structure": "a calculated one from the Alexandria database"}, "ground_state": {"method": "r²SCAN", "program": "dft", "energy_above_hull_meV_per_atom": 36, "band_gap_eV": 1.15, "band_gap_with_spin_orbit_eV": 1.05, "magnetic_order": "none"}, "run_times": {"this_property": ["HSE06 single point with band energies, 2 runs (10 atoms): 22 s (3×3×3 k-mesh, bands at 3 k-points) and 59 s (105 k-points, bands at 9 k-points) on 16 vCPUs (AMD EPYC).", "HSE06+SOC single point with band energies (10 atoms, 3×3×3 k-mesh, bands at 3 k-points): 3.1 min on 16 vCPUs (AMD EPYC).", "Together these used 72 vCPU-minutes."]}}